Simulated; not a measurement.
{"formula": "GdMnCl6", "space_group": "C2", "property": "Mössbauer parameters", "of": {"nucleus": "155Gd"}, "method": {"name": "r²SCAN+rVV10", "program": "dft", "known_error": "In our tests its isomer shifts missed 17 measured ones by 0.02 mm/s on average, of a range of 0.7."}, "notes": ["The parameters are for atoms at rest. Velocities are for the γ ray of 86.5 keV. They are calculated without the U, on the structure and in the magnetic order that r²SCAN+U+rVV10 gave. The coupling is eQVzz, for the ground level's tabulated quadrupole moment Q of +1270 mb (Stone, IAEA, INDC(NDS)-0833, 2021).", "The isomer shift is against a source in SmPd₃, from the density at the nucleus by a straight line that is fitted to the measured shifts of 17 sites. Thirteen of those sites are in closely related silicides, and none is in an oxide. In our tests on three metals, Vzz was 0.4 to 1.6 times the measured one.", "Spin–orbit coupling is left out, which can move the gradients at and beside Gd. In our tests it moved some heavy elements' by next to nothing, and Bi's in Bi₂Se₃ by over half.", "The gradients are those of the magnetic state, whose order, uneven filling of the orbitals or slight distortion can give a site a gradient or an asymmetry that the structure's symmetry forbids.", "The remaining notes are on the crystal's structure and ground state.", "In our tests on five chlorides and bromides, the gap in r²SCAN with a U was up to 1.5 eV too narrow.", "r²SCAN+U+rVV10 can choose the wrong magnetic order, or give one to a crystal that really has none."], "caution": "The crystal's structure or ground state is in some doubt; see the notes after the results.", "values": {"sites": {"Gd": {"isomer_shift_mm_per_s": 0.51, "quadrupole_coupling_mm_per_s": 3.53, "Vzz_1e21_V_per_m2": 8.02, "asymmetry": 0.24, "Vzz_axis": "at 49° to its shortest bond (to Cl)"}}}, "structure": {"cell": {"a": 6.359, "b": 11.506, "c": 6.085, "beta": 108.54}, "sites": [["Gd", "2a", 0, 0, 0], ["Mn", "2a", 0, 0.3228, 0], ["Cl", "4c", 0.2254, 0.3237, 0.773], ["Cl", "4c", 0.2299, 0.1702, 0.253], ["Cl", "4c", 0.2336, 0.4714, 0.2537]], "relaxed_in": "r²SCAN+U+rVV10 (U = 1.7 eV on Mn)", "starting_structure": "a calculated one from the Open Quantum Materials Database"}, "ground_state": {"method": "r²SCAN+U+rVV10", "program": "dft", "energy_above_hull_meV_per_atom": 59, "magnetic_order": "ferrimagnetic", "kind_of_order_is_decided_in_this_method": false}, "notes_on_the_results": {"notes": ["No hyperfine field is given, since in our tests at Eu and Gd its contact part was 3 to 8 times the whole measured field.", "The remaining notes are on the crystal's structure and ground state.", "The magnetic order is undecided, since the lowest states are too close to rank with confidence.", "The gap depends on the order: in r²SCAN+U+rVV10 and on the same k-points, another state, with opposed spins and no net moment, has a gap that is 0.12 eV wider.", "The electrons with a U may settle in several states, and this is the lowest that a search found in this cell."]}, "run_times": {"this_property": ["r²SCAN+rVV10 single point (8 atoms, 40 k-points, spin-polarised): 76 s on 4 vCPUs (Intel Xeon).", "r²SCAN+rVV10 single point (8 atoms, 192 k-points, spin-polarised): 82 s on 16 vCPUs (Intel Xeon).", "r²SCAN+rVV10 single point with electric field gradients (8 atoms, 192 k-points, spin-polarised): 31 s on 16 vCPUs (Intel Xeon).", "Together these used 35 vCPU-minutes."]}}